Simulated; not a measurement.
{"formula": "MgCd7Te8", "space_group": "F-43m", "property": "point defect", "of": {"defect": "Te on Cd's site", "site": ["Cd", "4b", 0.5, 0.5, 0.5]}, "method": {"name": "r²SCAN+rVV10 supercell at one k-point, searched from several starting structures in PBEsol, corrected for its size, and set against HSE06's band edges", "program": "VASP 6.6.1, with our DFT code for the band edges and the permittivity, and pydefect 0.10.1 for the correction", "known_error": "This sort of defect wasn't checked systematically, but donors' levels deeper than 0.1 eV were 0.4 eV from measured ones on average, and anion vacancies' 0.6 eV; formation energies were 0.5 eV off for Schottky and Frenkel pairs, nearly all in halides, and a like calculation of neutral oxygen vacancies was 0.8 eV off."}, "notes": ["The remaining notes are on the crystal's structure and ground state.", "The gap in r²SCAN+rVV10 is typically 20 to 30% too narrow, by our tests.", "With spin–orbit coupling a gap in r²SCAN+rVV10 is usually too narrow, so it needn't be nearer the real one than the gap without."], "caution": "Some of these results are doubtful; see the notes after them.", "values": {"host_band_gap_eV": 1.76, "stable_charges": [2, 1, 0, -1, -2], "transition_levels": [{"charges": "+2/+1", "above_valence_band_eV": 0.19, "below_conduction_band_eV": 1.57}, {"charges": "+1/0", "above_valence_band_eV": 0.6, "below_conduction_band_eV": 1.15}, {"charges": "0/-1", "above_valence_band_eV": 1.39, "below_conduction_band_eV": 0.37}, {"charges": "-1/-2", "above_valence_band_eV": 1.43, "below_conduction_band_eV": 0.33}], "formation_energy_with_fermi_level_at_valence_band_top_eV": {"+2": 0.83, "+1": 1.02, "0": 1.62, "-1": 3.01, "-2": 4.44}, "formation_energy_with_fermi_level_in_mid_gap_eV": 1.62, "growth_for_these_energies": {"favours_the_defect": "most", "chemical_potentials_from_elements_at_0_K_eV": {"Te": -0.09, "Cd": -0.94}, "in_equilibrium_with": ["solid CdTe from the Materials Project", "solid MgTe₂ from the Materials Project"]}, "opposite_growth": {"chemical_potentials_from_elements_at_0_K_eV": {"Te": -1.03, "Cd": 0.0}, "in_equilibrium_with": ["elemental Cd", "solid MgTe from the Materials Project"], "adds_to_formation_energy_eV": 1.89}, "unpaired_electrons": {"+2": 0, "+1": 1, "0": 0, "-1": 1, "-2": 0}, "capture_of_a_carrier": {"charge_before": 1, "captures": "electron", "zero_phonon_line_eV": 1.15, "relaxation_energy_eV": 0.36, "mean_phonon_energy_meV": 14, "huang_rhys_factor": 25.5, "classical_barrier_to_nonradiative_capture_eV": 0.45, "emission_peak_if_radiative_eV": 0.8, "emission_width_at_300_K_eV": 0.32}}, "structure": {"cell": {"a": 13.013}, "sites": [["Mg", "4a", 0, 0, 0], ["Cd", "4b", 0.5, 0.5, 0.5], ["Cd", "24g", 0.0007, 0.25, 0.25], ["Te", "16e", 0.1236, 0.1236, 0.1236], ["Te", "16e", 0.625, 0.625, 0.625]], "relaxed_in": "r²SCAN+rVV10", "starting_structure": "an ordered model of a disordered alloy, made by putting other elements into a structure from the Materials Project or the Crystallography Open Database and relaxing it with the learned potential PET-OMat"}, "ground_state": {"method": "r²SCAN+rVV10", "program": "our DFT code", "energy_above_hull_meV_per_atom": 1, "magnetic_order": "none"}, "notes_on_the_results": {"notes": ["Charges from +4 to −2 were calculated, in a supercell of 64 atoms whose images lie 13.0 Å apart. There, at one mean-value k-point, away from Γ, VASP relaxed 28 defect structures with PBEsol, and then, with r²SCAN+rVV10, the best at each charge that the defect held. A relaxation stops, often at its first step in the second functional, once it is predicted to gain under 4 meV more in the first or 8 meV in the second, and that gain is counted. One that runs out of steps may have up to 50 meV left. The size correction (after Kumagai and Oba) uses a static permittivity of 9.9. Of two sites it is on the one that is lowest at a charge of +4, by 0.07 eV in PBEsol. Its other charges were started only there, and on another site its levels may differ.", "Aligned by the mean electrostatic potential, HSE06's valence-band top lies 0.23 eV below r²SCAN+rVV10's, and its conduction-band bottom 0.17 eV above r²SCAN+rVV10's, whose gap is 1.36 eV with the supercell's settings. These values leave out spin–orbit coupling, which narrows the ground state's gap by 0.26 eV. Unless it is said below, a deep level stays put while those edges move, so its depth changes by that edge's shift.", "At a charge of +2, it has 4 Te at 2.89 to 2.98 Å, where Cd had 4 Te at 2.82 Å. At a charge of +1, with one unpaired electron and 82% of the atoms' spin on two Te, it has 4 Te at 2.94 to 3.38 Å, where Cd had 4 Te at 2.82 Å, and lies 0.7 Å off the site. At a charge of 0, it has 3 Te at 2.93 Å, where Cd had 4 Te at 2.82 Å, and lies 1.1 Å off the site. At a charge of −1, with one unpaired electron and 57% of the atoms' spin on one Te, it has 3 Te at 2.89 to 3.34 Å and 1 Cd at 3.15 Å, where Cd had 4 Te at 2.82 Å, and lies 1.5 Å off the site, and one Te atom has moved 1.0 Å away from the defect's site. At a charge of −2, it has 2 Te at 2.90 to 3.11 Å and 2 Cd at 2.93 Å, where Cd had 4 Te at 2.82 Å, and lies 1.8 Å off the site, and one Te atom has moved 1.5 Å away from the defect's site.", "These energies put the crystal 1 meV per atom above its competing phases of other formulas, which is within the functional's error, so it is taken as level with them, which narrows the chemical potentials' range or fixes them.", "At a charge of +1 the defect can capture an electron from the conduction-band bottom, which frees 1.15 eV. The atoms then move, by 5.2 amu^½ Å in mass-weighted distance, and give 0.36 eV to phonons, so the emission peaks at 0.80 eV. Of that relaxation, 0.05 eV is the correction for the cell's size, mostly for the ions' polarisation beyond it. The motion and its forces are only those within the cell. By the forces that set off that motion, the phonons' mean energy is 14 meV, and so the Huang–Rhys factor is 26. That makes the band 0.17 eV wide at half its height in the cold, and 0.32 eV at 300 K. The two states' parabolas cross 0.45 eV up, which is the classical barrier to capture without light. Any error in HSE06's gap passes into these energies. Stiff modes rule the phonons' mean energy, so the Huang–Rhys factor is a lower bound. In our tests in GaN, this method's emission peaks were 0.15 to 0.9 eV too low.", "That near the valence-band top, and at so high a charge, (+2/+1) may not lie in the gap at all, given the error of the correction for the cell's size.", "The level (+2/+1) lies inside r²SCAN's own valence band, and would leave the gap if it moved with that edge to HSE06's. The charge −1 is stable by only 0.02 eV, which is within this method's error, so it may not be stable at all. Places off the site weren't searched at a charge of +4, and so small an ion may lie lower at one. Only the nearest neighbours are listed, so longer bonds may be left out.", "The remaining notes are on the crystal's structure and ground state.", "The ground state's band edges weren't searched for again with spin–orbit coupling, so its gap with that may be too wide."]}, "run_times": {"this_property": ["Our DFT code, r²SCAN single point, 2 runs (16 atoms): 9 s (16 k-points) and 15 s (4×4×4 k-mesh) on 4 vCPUs (AMD EPYC).", "Our DFT code, r²SCAN single point with band energies, 3 runs (16 atoms): from 10 s (16 k-points, bands at 2 k-points) to 31 s (16 k-points, bands at 22 k-points) on 4 vCPUs, summing to 62 s.", "Our DFT code, HSE06 single point (16 atoms, 3×3×3 k-mesh): 90 s on 16 vCPUs (AMD EPYC).", "Our DFT code, r²SCAN DFPT Γ-point phonons, permittivity and Born charges with their ground state (16 atoms, 4×4×4 k-mesh, 4×4×4 k-mesh for the density and further k-points of its own for the field's response): 2.1 min on 16 vCPUs (AMD EPYC).", "pydefect, finite-size charge corrections, 27 runs: 2 to 6 s each on 4 vCPUs (AMD EPYC), summing to 79 s.", "Its runs, timed or not, include those on the perfect crystal, and any on an element, but not those behind its hull of competing phases."]}}